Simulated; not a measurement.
{"formula": "CaHgCl2", "space_group": "R-3m", "property": "band gap", "method": {"name": "HSE06, without phonons or spin–orbit coupling, but for the values that name the coupling", "program": "dft", "known_error": "In our tests on 150 semiconductors to which it gave 1 to 4 eV, HSE06 missed the measured gap by 0.3 eV on average, and was up to about 1 eV too narrow in ionic ones."}, "notes": ["HSE06's band edges were sought on its k-mesh, at points where the ground state's bands lie at or near their edges, and where its own levels pointed to a narrower gap. So a place that symmetry doesn't fix is usually taken from those bands, and is only rough.", "The change that spin–orbit coupling makes to the gap is from HSE06 made self-consistent with it.", "In our tests on 16 gaps under 4 eV, HSE06 with the coupling was 0.2 eV narrower than measured on average, and it can be 1 eV narrower in an ionic crystal.", "Coordinates of k are in the reciprocal axes of the conventional cell."], "structure": {"cell": {"a": 4.012, "c": 26.536}, "sites": [["Ca", "3a", 0, 0, 0], ["Hg", "3b", 0, 0, 0.5], ["Cl", "6c", 0, 0, 0.2793]], "relaxed_in": "r²SCAN+rVV10", "starting_structure": "a calculated one from the Alexandria database"}, "values": {"band_gap_eV": 3.53, "gap_type": "indirect", "valence_top_at": "near k = (0.33, 0.33, 0)", "conduction_bottom_at": "zone-boundary point k = (0, 0.5, 1)", "least_direct_gap_eV": 3.87, "least_direct_gap_at": "zone-boundary point k = (0, 0.5, 1)", "band_gap_with_spin_orbit_eV": 3.44, "least_direct_gap_with_spin_orbit_eV": 3.76}, "ground_state": {"method": "r²SCAN+rVV10", "program": "dft", "energy_above_hull_meV_per_atom": 118, "band_gap_eV": 3.28, "band_gap_with_spin_orbit_eV": 3.17, "magnetic_order": "none"}, "notes_on_the_results": {"notes": ["The remaining notes are on the crystal's structure and ground state.", "The crystal's relaxation began in space group C2/m with 4 atoms in the primitive cell, and ended within 0.03 Å of the higher symmetry of space group R-3m."]}, "run_times": {"this_property": ["HSE06 single point with band energies, 2 runs (4 atoms): 12 s (42 k-points, bands at 6 k-points) and 12 s (32 k-points, bands at 2 k-points) on 16 vCPUs (Intel Xeon).", "HSE06+SOC single point with band energies (4 atoms, 32 k-points, bands at 2 k-points): 29 s on 16 vCPUs (Intel Xeon).", "Together these used 14 vCPU-minutes."]}}